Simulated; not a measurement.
{"formula": "Cs2PdSe8", "space_group": "I4_1/acd", "property": "relaxed structure and ground state", "method": {"name": "PBEsol", "program": "VASP 6.6.1", "in_general": "The crystal is relaxed with density functional theory in VASP, a plane-wave PAW code, using PBEsol, a GGA functional, with spin. DFT starts from a learned potential's guess (PET-MAD or PET-OMat) where that lies near the starting structure, and from the starting structure too where the guess goes far. A few collinear magnetic orders are tried wherever a moment survives, and the relaxation keeps the starting symmetry unless such an order lowers it. All this is at 0 K, for perfectly ordered crystals, without zero-point energy, spin–orbit coupling, a Hubbard U or long-range dispersion forces. VASP gives the energies, forces and stresses, and our own optimiser moves the atoms and the cell, with the stress corrected for the finite cutoff."}, "structure": {"origin_choice": 2, "cell": {"a": 14.889, "c": 12.873}, "sites": [["Cs", "16f", 0.1134, 0.3634, 0.125], ["Pd", "8a", 0, 0.25, 0.375], ["Se", "32g", 0.0342, 0.0908, 0.885], ["Se", "32g", 0.0936, 0.0038, 0.3429]], "relaxed_in": "PBEsol", "starting_structure": "a calculated one from the Materials Project", "before_relaxation": {"space_group": "I4_1/acd", "origin_choice": 2, "cell": {"a": 15.221, "c": 13.165}, "sites": [["Cs", "16f", 0.1156, 0.3656, 0.125], ["Pd", "8a", 0, 0.25, 0.375], ["Se", "32g", 0.0289, 0.0917, 0.8841], ["Se", "32g", 0.0928, 0.0047, 0.3404]]}}, "values": {"volume_Å3_per_atom": 32.43, "density_g_per_cm3": 4.67, "formation_energy_eV_per_atom": -0.492, "band_gap_eV": 1.14, "least_direct_gap_eV": 1.14, "magnetic_order": "none"}, "notes_on_the_results": {"notes": ["Relaxed Cs₂PdSe₈: space group I4_1/acd, 44 atoms in the primitive cell, 32.43 Å³ per atom, 4.67 g/cm³", "Neighbours: Cs has 10 Se at 3.59 to 4.14 Å and 2 Pd at 4.01 Å [2 more Se at 4.61 Å]. Pd has 4 Se at 2.43 Å [PdSe₄ square]. Se1 has 1 Se at 2.36 Å, 1 Pd at 2.43 Å (Se–Se–Pd 111°) and 3 Cs (1 at 3.59, 1 at 3.61 and 1 at 3.85 Å). Se2 has 2 Se at 2.36 and 2.40 Å (105° apart) and 2 Cs at 3.75 and 4.14 Å.", "Formation energy: −0.492 eV per atom, from bcc Cs (space group Im-3m), fcc Pd (space group Fm-3m, ferromagnetic in PBEsol, unlike the real metal) and trigonal Se (space group P3_121).", "Magnetism: no moments survive from a start with parallel spins.", "Band gap (PBEsol): 1.14 eV, direct, at a point near k = (1, 0, 0.07). Here k is in the reciprocal axes of the conventional cell."]}, "run_times": {"this_calculation": ["The learned potential PET-MAD, first guess at the structure, which DFT may not use (44 atoms): 11 s on 4 vCPUs (Intel Xeon).", "VASP, PBEsol single point, 2 runs (44 atoms): 5.6 min (4 k-points, spin-polarised, light settings) and 7.0 min (3×3×3 k-mesh) on 32 vCPUs (AMD EPYC).", "The learned potential PET-OMat, finite-difference Hessian to precondition DFT's relaxation (44 atoms): 11 s on 4 vCPUs (AMD EPYC).", "VASP, PBEsol relaxation (44 atoms, 4 k-points, 5 steps): 13 min on 32 vCPUs (AMD EPYC).", "VASP, PBEsol single point with band energies (44 atoms, 2×2×2 k-mesh, bands at 51 k-points): 27 min on 32 vCPUs (AMD EPYC).", "Together these used 28 vCPU-hours."]}}